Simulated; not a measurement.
{"formula": "Ta2Ru5GaB2", "space_group": "P4/mbm", "property": "plasma frequency and Fermi velocity", "method": {"name": "r²SCAN", "program": "The DFT code and BoltzTraP2 26.3.1", "known_error": "In our tests on 28 metals, its plasma frequencies missed the measured ones by 13% in the median and were mostly too high, most of all in the magnets Fe and FeSn, at 1.7 and 2.6 times the measured."}, "notes": ["BoltzTraP2 interpolated the bands from 560 irreducible k-points. The sums over the Fermi surface are at 300 K, without spin–orbit coupling. The plasma frequency is Drude's, unscreened. All electrons are taken to have one mean free path λ, which isn't calculated. Correlations that make electrons heavier are left out."], "values": {"plasma_frequency_eV": 3.41, "rms_fermi_velocity_1e5_m_per_s": 4.0, "resistivity_times_mean_free_path_1e-16_ohm_m2": 18.4, "lowest_plasma_frequency_eV": 1.8, "highest_plasma_frequency_eV": 5.34, "resistivity_times_mean_free_path_along_best_axis_1e-16_ohm_m2": 8.17, "resistivity_times_mean_free_path_along_worst_axis_1e-16_ohm_m2": 49.6}, "structure": {"cell": {"a": 9.223, "c": 2.991}, "sites": [["Ta", "4g", 0.1765, 0.6765, 0], ["Ru", "2c", 0, 0.5, 0.5], ["Ru", "8j", 0.0698, 0.2149, 0.5], ["Ga", "2a", 0, 0, 0], ["B", "4g", 0.3749, 0.8749, 0]], "relaxed_in": "r²SCAN", "starting_structure": "a calculated one from the Alexandria database"}, "ground_state": {"method": "r²SCAN", "program": "dft", "energy_above_hull_meV_per_atom": 0, "magnetic_order": "none"}, "notes_on_the_results": {"notes": ["The plasma frequency is 1.80 eV in the ab plane and 5.34 along c, with a root mean square of 3.41. On their own k-mesh, these sums have 0.36 states per eV and atom at the Fermi level.", "The resistivity times λ is 49.6 × 10⁻¹⁶ Ω m² in the ab plane and 8.17 along c, with a harmonic mean of 18.4."]}, "run_times": {"this_property": ["r²SCAN single point with band energies, 7 runs (20 atoms, 162 k-points): from 12 s (bands at 96 k-points) to 1.7 min (bands at 560 k-points) on 16 vCPUs, summing to 4.7 min.", "BoltzTraP2, band interpolation and Boltzmann transport, 4 runs (20 atoms): from 4 s (11 bands, 45 irreducible k-points) to 6 s (12 bands, 560 irreducible k-points) on 4 vCPUs (AMD EPYC), summing to 18 s.", "Together these used 76 vCPU-minutes."]}}